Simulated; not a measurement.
{"formula": "PrTiGe", "space_group": "P4/nmm", "property": "orbital make-up of the electronic states", "method": {"name": "r²SCAN, with Löwdin's projections of the states", "program": "our DFT code", "known_error": "In our tests on 61 crystals, our DFT code and VASP agreed within 0.05 eV on a centre and 1 point on a share nine times in ten, but another choice of orbitals often changes a share by 10 to 60% of itself, and typically moves a centre by 0.1 eV, or by 0.3 for an early metal's d and 0.7 for a metal's p."}, "notes": ["Our DFT code projects the states on free atoms' orbitals, made orthogonal by Löwdin's method, and our own script averages over energy, so counts and shares are approximate.", "A shell's centre is the mean energy of the middle 80% of its filled states, over all its element's atoms, and its marks are the means around their 10% and 90% points. Its count includes its share of the bonds, so a formally empty shell has one too.", "Energies are from the Fermi level, and states are counted down to −17 eV. A shell may have gaps between its marks, so its centre is a mean and needn't be a level. Weight in a distant band can pull a mark far out, and the centre too.", "Densities of states are of both spins, and are converged to about 5%, except beside narrow peaks and in dips. Those at the Fermi level are averaged over about 0.1 eV, so beside a steep edge they take in its tail.", "The rest of the states lies in shells that aren't named, such as most elements' outer s, or in no orbital, as between the atoms. Most metals' empty p shells aren't projected on, so their neighbours' counts and shares take in part of that weight.", "The d shell of Pr is wide enough to take in part of the neighbours' states, so its weight in the filled states and at the Fermi level can be too high.", "The remaining notes are on the crystal's structure and ground state.", "Pr is calculated as trivalent, with its 4f electrons held in the core, so their moment and levels are left out. Its PAW file is pslibrary's, regenerated with an added f projector that was set by agreement with VASP.", "r²SCAN can give a metal moments that are too large, or that the real one lacks, and can choose the wrong order."], "caution": "The crystal's structure or ground state is in some doubt; see the notes after the results.", "structure": {"origin_choice": 2, "cell": {"a": 4.127, "c": 8.15}, "sites": [["Pr", "2c", 0.25, 0.25, 0.3485], ["Ti", "2a", 0.75, 0.25, 0], ["Ge", "2c", 0.25, 0.25, 0.7816]], "relaxed_in": "r²SCAN", "starting_structure": "a measured one from the Crystallography Open Database"}, "values": {"filled_shells": {"Pr 5d": {"electrons_per_atom": 2.2, "centre_eV": -1.56, "lower_mark_eV": -5.4, "upper_mark_eV": -0.3}, "Ti 3d": {"electrons_per_atom": 2.8, "centre_eV": -1.2, "lower_mark_eV": -3.5, "upper_mark_eV": -0.2}, "Ge 4s": {"electrons_per_atom": 1.4, "centre_eV": -8.32, "lower_mark_eV": -8.8, "upper_mark_eV": -7.0}, "Ge 4p": {"electrons_per_atom": 3.2, "centre_eV": -2.14, "lower_mark_eV": -3.5, "upper_mark_eV": -0.9}}, "states_at_the_fermi_level_per_eV_per_atom": 0.5, "mean_states_per_eV_per_atom_in_ranges_from_the_fermi_level": {"−1.5 to 0 eV": 0.81, "−0.3 to 0 eV": 0.85, "0 to 0.3 eV": 0.42, "0 to 1.5 eV": 0.71}, "shares_at_the_fermi_level_percent": {"Ti 3d": 47, "Pr 5d": 37, "Ge 4p": 7, "the rest": 8}, "states_at_the_fermi_level_per_eV_per_atom_of_its_element": {"Pr 5d": 0.56, "Ti 3d": 0.7, "Ge 4s": 0.007, "Ge 4p": 0.11}}, "ground_state": {"method": "r²SCAN", "program": "our DFT code", "energy_above_hull_meV_per_atom": 5, "magnetic_order_without_4f_moments": "antiferromagnetic"}, "notes_on_the_results": {"notes": ["Within 1.5 eV of the Fermi level the density of states, per eV and atom and averaged over about 0.1 eV, is highest (1.36) at −0.60 eV. It stays above half of that from −0.88 to −0.08 eV. Within 1.5 eV of the Fermi level it is lowest (0.30) at −1.10 eV.", "The remaining notes are on the crystal's structure and ground state.", "The crystal lies 5 meV per atom above another structure of this formula, one built by analogy in space group I4/mmm.", "In its magnetic order, a distortion shifts atoms by up to 0.06 Å, which is averaged out in the structure that is given."]}, "run_times": {"this_property": ["Our DFT code, r²SCAN single point with density of states (24 atoms, 90 k-points, 528-point k-mesh for the density of states, spin-polarised): 3.6 min on 16 vCPUs (AMD EPYC)."]}}